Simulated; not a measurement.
{"material": "amorphous SiO₂/largely crystalline HfO₂ with an oxide layer of 75% Dy and 25% Ti", "family": "dipole layers between amorphous silica and largely crystalline hafnia", "design": {"dopant": "Dy", "codopant": "Ti", "share": 25}, "added_cations_1e14_per_cm2": {"Dy": 5.44, "Ti": 1.81}, "method": "Learned potentials made this structure. NEP89 quenched the two films, and PET-MAD relaxed them, and then, with every mass set to 25 u, melted the middle of the stack at 5000 K, held it at 3200 K for 4.5 ps, cooled it to 1400 K in 9 ps and then to 100 K, and relaxed it. r²SCAN in our DFT code at 500 eV (PAW, Γ point, dipole correction) then relaxed it for up to 12 steps, towards 0.12 eV/Å. Atoms tagged 0 stayed where the potentials put them, and those tagged 2 moved as one body. The undoped stacks' and crystalline oxides' values were calculated beforehand in our DFT code, with the same PAW files. A threshold shift is the vacuum step of a blank, which is the same stack with a layer of HfO₂, less this stack's. The learned potential is poor for open 4f shells, so it melted Y in place of Dy, and only the DFT relaxation tells the two apart. There Dy is trivalent, with its 4f electrons held in the core, so their levels are left out of the gap.", "check_against_measurements": "This method missed its check: for six elements, differences between mean shifts were 0.32 V off, where 0.25 was allowed and predicting no change gives 0.44. That supports a large change's direction, and not its size. The other quantities are unchecked. Measured with Dy alone, in other stacks: about −0.25 V from a 1 nm cap, of which an unknown share reached the interface (Van Elshocht et al., Journal of Vacuum Science and Technology B 27, 209, 2009). Measured with Ti alone, in other stacks: about +0.25 V for 1 nm of its oxide (Maeng et al., Applied Physics Letters 96, 082905, 2010).", "limits": "There is no silicon channel, gate metal or fixed charge, and the layer was put at the interface by hand. The potentials have no explicit long-range electrostatics. PET-MAD's energies favour large dipoles more than r²SCAN's do, so it probably exaggerates differences between layers. The slab's free faces can set its gap. The melt's height is fixed by an assumed volume for each oxide, which the added thickness mostly repeats.", "note": "This is one small glass. Its step scatters from glass to glass by 0.6 to 1.2 V, depending on the layer, so only the mean of many is a prediction. A state's shares are as our DFT code divides it among the atoms, and another division would give other shares.", "caution": "Some of these results are doubtful; see the notes after them.", "zero_of_the_shifts": "The blank only adds HfO₂ to HfO₂, which should shift nothing, yet its vacuum step lies 0.26 ± 0.05 V from that of the stack with no layer, for an unknown cause. So the zero of these shifts is unsure by about that much, and those from the blank were mostly more negative than the measured ones. This layer's mean shift is negative from the blank and positive from the stack with no layer, so the calculation doesn't show which way it moves a threshold.", "threshold_shift_of_all_cells_V": {"mean": -0.188, "standard_error": 0.069, "cells": 127, "mean_from_the_stack_with_no_layer": 0.077}, "r2SCAN": {"vacuum_step_hafnia_less_silica_eV": -1.929, "slab_gap_eV": 3.287, "highest_filled_state_shares": {"O": 0.95, "Si": 0.04, "Hf": 0.0, "Dy": 0.01, "Ti": 0.0}, "lowest_empty_state_shares": {"O": 0.21, "Si": 0.0, "Hf": 0.05, "Dy": 0.01, "Ti": 0.73}, "threshold_shift_V": 0.033, "largest_force_left_eV_per_angstrom": 0.091, "dopants": {"Dy": {"effective_coordination_number": 5.33, "oxygen_bond_angstrom": 2.249, "share_of_its_oxygens_on_Si": 0.56, "share_of_its_oxygens_on_Hf": 0.4}, "Ti": {"effective_coordination_number": 4.44, "oxygen_bond_angstrom": 1.879, "share_of_its_oxygens_on_Si": 0.5, "share_of_its_oxygens_on_Hf": 0.4}}, "Si_O_Si_bridges": 40, "oxygens_on_one_Si": 16, "O_O_bonds": 0}, "structure_from_the_learned_potentials": {"cell_angstrom": [10.5, 10.5, 29.0], "elements": "O O O O Si Si O Si Si Si Si O O Si O O O O Si O O O Si O O O Si Si O Si Si Si Si O O O O Si O O O Si O Si O O O O Si O O O O O O Si Si O Si O O O O O Si O O O O Si O O Hf O O O O O O O O O O O O O O Hf O Hf O Hf O O Hf O O O O O Hf Hf O Hf O O O O O Hf O Hf Hf Hf O Hf O Hf O Hf O O O O O O Hf Hf Hf O Hf O O O Hf Hf Hf O O O O Hf Hf O O O O O O Dy O O Dy O O O O Ti Dy O Dy Ti Dy Dy O", "tags": "111001101011111101001001001001000101011101111011100000110100111010100101112111121122211222112212121121212222222112221212121211122212112121121112111111111111111111111", "positions_angstrom": [[2.12, 3.582, 10.624], [10.009, 1.784, 15.718], [9.934, 2.774, 13.418], [1.158, 9.436, 7.156], [10.282, 9.322, 7.962], [5.896, 8.202, 12.323], [5.392, 0.521, 14.993], [3.871, 9.848, 6.47], [2.015, 3.994, 12.15], [7.702, 5.45, 6.421], [2.968, 0.791, 8.906], [5.118, 7.241, 11.178], [0.616, 4.841, 12.378], [6.145, 1.974, 14.83], [5.956, 7.622, 18.208], [2.15, 2.607, 12.962], [6.388, 6.367, 6.222], [0.944, 9.055, 11.933], [8.786, 3.986, 8.814], [4.925, 8.612, 6.3], [10.398, 4.111, 9.163], [4.45, 1.598, 8.791], [5.206, 7.167, 6.983], [8.004, 3.411, 10.077], [5.641, 7.363, 8.548], [8.546, 9.056, 5.382], [0.485, 9.217, 13.475], [4.771, 2.083, 7.278], [7.656, 3.997, 5.687], [1.474, 3.638, 9.144], [1.164, 9.407, 5.544], [3.706, 4.853, 7.878], [9.131, 0.048, 5.785], [4.72, 5.106, 9.203], [3.899, 6.18, 6.943], [9.461, 9.582, 13.851], [9.299, 10.493, 7.415], [9.712, 4.335, 13.089], [5.888, 8.484, 15.515], [4.752, 8.986, 13.23], [9.624, 7.906, 7.501], [0.722, 10.186, 10.753], [0.804, 7.901, 14.364], [7.303, 4.411, 11.126], [2.213, 0.213, 10.222], [0.422, 7.996, 5.136], [1.91, 2.131, 8.518], [7.007, 5.825, 10.373], [5.585, 6.377, 9.817], [3.931, 3.467, 7.046], [6.352, 2.299, 7.146], [4.395, 0.877, 6.235], [0.125, 0.099, 5.078], [2.744, 9.601, 5.285], [7.26, 1.795, 13.72], [4.879, 9.524, 14.769], [9.46, 7.758, 5.866], [10.163, 0.734, 11.314], [7.792, 2.586, 6.492], [8.871, 6.288, 5.646], [8.41, 4.729, 12.252], [5.979, 3.808, 11.722], [7.014, 9.24, 11.904], [8.246, 1.367, 5.503], [6.442, 7.002, 15.1], [8.867, 2.793, 7.704], [3.416, 9.435, 15.482], [2.251, 5.004, 8.577], [7.91, 5.144, 8.027], [2.139, 10.413, 15.508], [3.472, 9.816, 8.058], [0.051, 9.359, 9.522], [1.912, 2.386, 18.707], [3.17, 0.669, 18.376], [1.423, 9.452, 23.919], [8.496, 7.546, 18.332], [5.442, 5.749, 15.303], [0.412, 5.881, 19.737], [5.818, 4.374, 18.092], [6.665, 5.954, 23.922], [3.141, 9.422, 20.271], [9.692, 5.256, 14.415], [1.737, 7.702, 22.102], [9.48, 9.457, 23.869], [9.477, 5.961, 23.876], [6.688, 2.51, 16.31], [0.307, 5.985, 16.583], [5.518, 0.704, 23.49], [4.268, 4.211, 21.909], [8.11, 5.957, 22.4], [5.644, 9.365, 19.975], [4.473, 7.642, 19.766], [4.267, 0.704, 21.904], [6.993, 4.206, 22.106], [7.129, 5.969, 18.62], [6.992, 0.705, 22.106], [3.16, 5.911, 20.167], [4.223, 5.964, 23.867], [0.598, 7.866, 18.158], [8.766, 1.325, 18.132], [5.521, 4.206, 23.493], [4.634, 0.633, 19.776], [6.991, 7.706, 22.108], [4.475, 4.261, 19.825], [1.74, 0.704, 22.102], [9.52, 0.705, 21.916], [9.479, 2.455, 23.87], [6.666, 9.456, 23.922], [1.738, 4.208, 22.096], [2.855, 9.453, 22.386], [4.224, 9.456, 23.859], [9.74, 0.802, 19.898], [1.866, 9.438, 18.654], [0.275, 0.704, 23.497], [9.519, 4.208, 21.917], [5.517, 7.705, 23.494], [0.458, 2.461, 20.182], [0.276, 4.204, 23.497], [8.394, 5.888, 20.257], [0.273, 7.702, 23.5], [0.404, 9.468, 20.084], [1.422, 5.95, 23.92], [8.353, 9.575, 20.076], [1.422, 2.457, 23.913], [3.162, 4.001, 18.245], [3.142, 2.476, 20.297], [7.035, 2.485, 18.337], [2.858, 5.955, 22.388], [8.108, 9.456, 22.398], [4.225, 2.456, 23.858], [9.784, 4.163, 19.774], [6.666, 2.455, 23.917], [5.711, 5.938, 20.075], [1.411, 0.004, 14.03], [8.11, 2.455, 22.396], [9.863, 7.641, 19.807], [2.857, 2.457, 22.384], [0.63, 0.747, 18.327], [8.341, 2.495, 20.244], [9.52, 7.702, 21.916], [3.068, 7.75, 18.294], [1.792, 6.038, 18.006], [7.127, 9.291, 18.448], [4.267, 7.704, 21.906], [7.781, 6.695, 15.912], [2.324, 1.478, 15.812], [2.879, 5.762, 16.296], [5.001, 3.126, 14.502], [0.988, 9.744, 16.475], [4.386, 4.181, 16.377], [0.577, 3.85, 18.089], [8.575, 9.655, 16.818], [5.123, 4.931, 13.212], [6.172, 0.59, 18.255], [1.273, 3.76, 15.224], [5.613, 2.484, 19.819], [6.438, 7.002, 13.405], [1.088, 2.231, 14.384], [9.671, 7.813, 16.119], [3.02, 5.075, 12.856], [1.516, 5.869, 14.56], [9.863, 0.472, 16.851], [8.364, 0.413, 12.514], [9.736, 4.038, 16.261], [8.409, 4.259, 18.158]]}, "structure_after_r2SCAN": {"cell_angstrom": [10.5, 10.5, 29.0], "elements": "O O O O Si Si O Si Si Si Si O O Si O O O O Si O O O Si O O O Si Si O Si Si Si Si O O O O Si O O O Si O Si O O O O Si O O O O O O Si Si O Si O O O O O Si O O O O Si O O Hf O O O O O O O O O O O O O O Hf O Hf O Hf O O Hf O O O O O Hf Hf O Hf O O O O O Hf O Hf Hf Hf O Hf O Hf O Hf O O O O O O Hf Hf Hf O Hf O O O Hf Hf Hf O O O O Hf Hf O O O O O O Dy O O Dy O O O O Ti Dy O Dy Ti Dy Dy O", "tags": "111001101011111101001001001001000101011101111011100000110100111010100101112111121122211222112212121121212222222112221212121211122212112121121112111111111111111111111", "positions_angstrom": [[2.058, 3.612, 10.693], [9.746, 1.567, 15.798], [9.691, 2.54, 13.455], [1.158, 9.436, 7.156], [10.282, 9.322, 7.962], [5.692, 8.122, 12.363], [5.084, 0.366, 15.058], [3.871, 9.848, 6.47], [1.824, 3.821, 12.246], [7.702, 5.45, 6.421], [2.965, 0.781, 8.93], [4.984, 7.215, 11.151], [0.41, 4.63, 12.493], [5.902, 1.775, 14.918], [5.676, 7.319, 18.337], [1.886, 2.386, 12.988], [6.388, 6.367, 6.222], [0.906, 8.957, 11.961], [8.786, 3.986, 8.814], [4.925, 8.612, 6.3], [10.392, 4.105, 9.176], [4.45, 1.598, 8.791], [5.206, 7.167, 6.983], [7.978, 3.435, 10.075], [5.641, 7.363, 8.548], [8.546, 9.056, 5.382], [0.303, 9.034, 13.469], [4.771, 2.083, 7.278], [7.656, 3.997, 5.687], [1.474, 3.649, 9.179], [1.164, 9.407, 5.544], [3.706, 4.853, 7.878], [9.131, 0.048, 5.785], [4.716, 5.094, 9.188], [3.899, 6.18, 6.943], [9.279, 9.447, 13.757], [9.299, 10.493, 7.415], [9.491, 4.121, 13.178], [5.622, 8.325, 15.586], [4.51, 8.848, 13.279], [9.624, 7.906, 7.501], [0.7, 10.117, 10.787], [0.55, 7.701, 14.375], [7.184, 4.371, 11.121], [2.192, 0.18, 10.24], [0.422, 7.996, 5.136], [1.92, 2.137, 8.577], [6.94, 5.818, 10.419], [5.536, 6.379, 9.819], [3.931, 3.467, 7.046], [6.352, 2.299, 7.146], [4.395, 0.877, 6.235], [0.125, 0.099, 5.078], [2.744, 9.601, 5.285], [7.071, 1.588, 13.871], [4.616, 9.357, 14.824], [9.46, 7.758, 5.866], [10.106, 0.619, 11.372], [7.792, 2.586, 6.492], [8.871, 6.288, 5.646], [8.206, 4.587, 12.355], [5.827, 3.761, 11.65], [6.813, 9.179, 12.008], [8.246, 1.367, 5.503], [6.23, 6.875, 15.12], [8.867, 2.793, 7.704], [3.163, 9.234, 15.556], [2.251, 5.004, 8.577], [7.91, 5.144, 8.027], [1.88, 10.198, 15.621], [3.472, 9.816, 8.058], [0.052, 9.327, 9.522], [1.671, 2.12, 18.795], [2.926, 0.385, 18.504], [1.157, 9.174, 24.045], [8.218, 7.256, 18.448], [5.286, 5.578, 15.369], [0.133, 5.627, 19.848], [5.568, 4.126, 18.239], [6.4, 5.675, 24.048], [2.883, 9.144, 20.398], [9.48, 4.984, 14.538], [1.472, 7.423, 22.228], [9.215, 9.178, 23.995], [9.211, 5.683, 24.002], [6.35, 2.287, 16.44], [0.079, 5.752, 16.678], [5.252, 0.426, 23.616], [4.002, 3.933, 22.035], [7.844, 5.679, 22.526], [5.386, 9.075, 20.085], [4.198, 7.364, 19.89], [4.002, 0.426, 22.03], [6.727, 3.928, 22.232], [6.854, 5.69, 18.813], [6.726, 0.427, 22.232], [2.878, 5.62, 20.267], [3.958, 5.686, 23.993], [0.328, 7.614, 18.279], [8.556, 1.174, 18.225], [5.256, 3.927, 23.62], [4.387, 0.354, 19.899], [6.726, 7.428, 22.234], [4.198, 3.976, 19.939], [1.475, 0.426, 22.228], [9.254, 0.427, 22.042], [9.214, 2.177, 23.997], [6.401, 9.178, 24.048], [1.472, 3.93, 22.222], [2.59, 9.175, 22.512], [3.959, 9.178, 23.985], [9.472, 0.548, 20.011], [1.597, 9.173, 18.788], [0.009, 0.425, 23.623], [9.253, 3.93, 22.043], [5.251, 7.427, 23.62], [0.197, 2.194, 20.279], [0.01, 3.926, 23.624], [8.134, 5.618, 20.408], [0.007, 7.424, 23.626], [0.145, 9.207, 20.219], [1.156, 5.672, 24.046], [8.092, 9.301, 20.18], [1.156, 2.179, 24.039], [2.95, 3.686, 18.314], [2.868, 2.213, 20.414], [6.767, 2.23, 18.454], [2.592, 5.677, 22.515], [7.842, 9.177, 22.524], [3.959, 2.178, 23.984], [9.534, 3.897, 19.895], [6.4, 2.177, 24.044], [5.431, 5.662, 20.25], [1.183, -0.186, 14.135], [7.844, 2.177, 22.522], [9.591, 7.389, 19.921], [2.591, 2.179, 22.51], [0.374, 0.47, 18.45], [8.073, 2.219, 20.376], [9.254, 7.424, 22.042], [2.799, 7.484, 18.423], [1.538, 5.774, 18.119], [6.862, 8.986, 18.559], [4.001, 7.426, 22.032], [7.622, 6.647, 15.844], [2.027, 1.26, 15.962], [2.639, 5.518, 16.415], [4.817, 2.967, 14.543], [0.73, 9.497, 16.567], [4.216, 4.002, 16.448], [0.35, 3.619, 18.208], [8.36, 9.43, 16.992], [4.96, 4.746, 13.251], [5.96, 0.318, 18.404], [1.026, 3.506, 15.288], [5.346, 2.212, 19.938], [6.18, 6.883, 13.432], [0.831, 1.989, 14.423], [9.504, 7.62, 16.219], [2.824, 4.845, 13.048], [1.272, 5.64, 14.666], [9.616, 0.27, 16.96], [8.219, 0.337, 12.519], [9.52, 3.792, 16.388], [8.161, 4.022, 18.283]]}, "notes_on_the_results": {"known_limit": "Where our DFT code holds a lanthanide's 4f shell in the core, it uses pslibrary's PAW files with an added f projector. That projector was set by agreement with VASP, so a repeat in VASP isn't wholly independent. "}, "run_times": ["melt and quench of 2 cells with the learned potential PET-MAD, 64 runs (165 atoms): 1,990 to 5,839 s each on 4 vCPUs (AMD EPYC, Intel Xeon).", "r²SCAN relaxation in our DFT code, 128 runs (165 atoms): 114 to 1,464 s each on 16 vCPUs (AMD EPYC, Intel Xeon).", "HSE06 single point in our DFT code, 4 runs (165 atoms): 517 to 882 s each on 16 vCPUs (AMD EPYC)."]}